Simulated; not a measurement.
{"formula": "NaTlUCl6", "space_group": "P-31c", "property": "magnetic ground state among collinear orders", "method": {"name": "r²SCAN+U (U = 1 eV on uranium)", "program": "dft", "known_error": "On oxides and halides of Ce and uranium we have tested it on only two measured magnets, which are too few to give its error."}, "notes": ["The moments are spins alone, and a site's is that within a sphere whose radius is about 0.4 of its atom's shortest bond.", "The values with spin–orbit coupling rest on a further run, with no atom moved and the spins started along c. All the others leave it out. A small change in an actinide's spin doesn't show that the coupling matters little.", "The moments on uranium are the spins alone, without the orbital moment, which opposes the spin and is usually as large or larger. The real moments on uranium, and their order, may be quite different, or they may vanish.", "In our tests on UO₂, CeO₂ and CeF₃, the gap in r²SCAN+U was about 1 to 3 eV too narrow (against the measured gaps in Chen and Kaltsoyannis, J. Phys. Chem. C 126, 11426, 2022; Lukens et al., Chemical Science, 2023; and Itoh et al., Journal of Luminescence, 2009).", "With spin–orbit coupling a gap in r²SCAN+U is usually too narrow, so it needn't be nearer the real one than the gap without."], "caution": "Some of these results are doubtful; see the notes after them.", "structure": {"cell": {"a": 7.1, "c": 13.579}, "sites": [["Na", "2c", "1/3", "2/3", 0.25], ["Tl", "2b", 0, 0, 0], ["U", "2d", "2/3", "1/3", 0.25], ["Cl", "12i", 0.0177, 0.377, 0.6374]], "relaxed_in": "r²SCAN+U (U = 1 eV on uranium)", "starting_structure": "a calculated one from the Alexandria database"}, "values": {"magnetic_order": "ferromagnetic", "kind_of_order_is_decided_in_this_method": false, "net_moment_μB_per_formula_unit": 2.0, "magnetisation_T": 0.079, "site_moments_μB": {"U": 1.89}, "with_spin_orbit": {"sizes_of_spin_moments_μB": {"U": 1.77}, "net_spin_moment_μB_per_formula_unit": 1.9}, "without_it_on_the_same_k_points": {"sizes_of_spin_moments_μB": {"U": 1.89}, "net_spin_moment_μB_per_formula_unit": 2.0}, "list_of_orders": [{"order": "parallel spins", "energy_meV_per_magnetic_atom": 0}, {"order": "spins opposed in none of the U–U pairs at 7.10 Å and half at 7.93 Å", "energy_meV_per_magnetic_atom": 0.0}, {"order": "spins opposed in none of the U–U pairs at 7.10 Å and all at 7.93 Å", "energy_meV_per_magnetic_atom": 0.0}, {"order": "spins opposed in 2/3 of the U–U pairs at 7.10 Å and 2/3 at 7.93 Å", "energy_meV_per_magnetic_atom": 0.1}]}, "ground_state": {"method": "r²SCAN+U", "program": "dft", "energy_above_hull_meV_per_atom": 3}, "notes_on_the_results": {"notes": ["By their coarse meshes of k-points, the list's energies can be several meV off.", "The magnetic order is undecided, since the lowest states are too close to rank with confidence. One of them has opposed spins and no net moment, and the values are for another. The spins lie 7.1 Å or more apart and hardly couple, so they would be paramagnetic at all but the lowest temperatures.", "This is the lowest state found from seven collinear starts. The list's distances and energies, per U, are from rougher runs with fewer k-points, on the structure relaxed from parallel spins. The gap depends on the order: in r²SCAN+U and on the same k-points, another state, with opposed spins and no net moment, has a gap that is 0.06 eV wider. The list leaves out further states, from +0.1 up.", "The electrons with a U may settle in several states, and this is the lowest that a search found in this cell."]}}